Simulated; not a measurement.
{"step": "CCHCH2CC* → CCHCHCC* + H*", "face": "Ru(0001)", "about": "Part of a network of reactions for the thermal atomic layer deposition of Ru on itself. The slab was cut from the crystal at rev-vdW-DF2's lattice (a = 2.711, c = 4.276 Å), and is 6.4 Å thick, with its lowest 50% of atoms held. In rev-vdW-DF2's tests of this slab with Cl, CO and an adatom, a finer k-mesh than the energies' moved an energy of adsorption by up to 0.01 eV (0.5%), a wider cell (where the site was the same) by 0.01 eV (0.6%), and more held layers by 0.07 eV (3.3%), where the percentages are of those energies' mean size.", "method": "Plane-wave PAW DFT in our DFT code. rev-vdW-DF2 made the structures and vibrations, from starts that learned potentials proposed, and r²SCAN+rVV10, optB88-vdW and RPBE are single points on those structures. optB88-vdW is close kin to rev-vdW-DF2, so their agreement shows little, and RPBE has no dispersion, so it binds large fragments too weakly. A star marks what is adsorbed. Each fragment is alone in its cell on a clean face, where a film that grows is crowded and rough. Energies are electronic, with no zero-point energy unless they say so. The slab is Ru64, with its lowest 32 atoms held, in a cell of 1.02 nm² by 22.5 Å, with a dipole correction. Its k-mesh is 2×2 shifted for structures and 3×3 shifted for energies, which are extrapolated from a Gaussian smearing of 0.2 eV. Each energy had a search for lower electronic states. rev-vdW-DF2's also tested for a magnet, and the other methods have spin only where it found one. Wavenumbers are with the slab held still, so by the reduced mass the stretch of a bond to one of its atoms is too low, by up to about half where that atom is much the lighter. Reactants and products are each at their lowest found, and apart, from runs that aren't among those timed here. Atoms count as bonded within 1.22 times the sum of their covalent radii plus 0.1 Å, and hollows of different stacking aren't told apart.", "search": "The learned potential PET-MAD began 18 scans and 40 guesses with the bonds half made, and refined the lowest, which it also tried at 24 other places. Another learned potential climbed from 32 copies of the lowest tops. DFT tried 3 of the lowest paths, and a lower one may exist. Moves between sites and conformers are taken to be faster than the step. One calculator jumped between all these structures, which is the likely cause of any warning on its trajectory's energy.", "known_errors": ["Against 15 barriers of small molecules on Ru, Rh, Ir and NiAl, derived from measurements (three are those of functionals that match molecular beams, one of them RPBE), the mean absolute error was 0.41 eV (46% of the mean size) in rev-vdW-DF2, 0.50 (55%) in r²SCAN+rVV10, 0.35 (39%) in optB88-vdW and 0.16 (18%) in RPBE. On average rev-vdW-DF2 put the 7 from the gas 0.56 eV (77%) too low, the 5 splittings on the surface 0.29 eV (31%) too low and the 3 recombinations 0.28 eV (22%) too high. In rev-vdW-DF2, 29 differences between them of over 0.2 eV (0.87 on average) were 58% off, and 86% had the right sign. So rev-vdW-DF2 missed our pass mark (0.2 eV and 25%, with differences under 50% off and 85% right in sign). RPBE met it. Trends between faces are barely tested. No measured case had a halogen, a precursor or a large ligand, or was on Mo or a silicide.", "A random 162 steps were searched again on PET-MAD alone, about three times as hard and from another seed. In rev-vdW-DF2 its top was over 0.1 eV lower (about 14% of a typical barrier) in 24, and that much higher in 11. Only 10 of the lower ones were converged saddles that lead to the products, and those were at most 0.5 eV lower.", "As a test of the program alone, VASP made r²SCAN+rVV10 single points on the same structures for 1099 steps of smaller fragments without spin. Its barriers differed from our DFT code's by a mean 0.004 eV (0.6% of their mean size), and by at most 0.03."], "outcome": "The top is a saddle that was converged on DFT's forces, with a negative curvature along its mode. DFT relaxations from its two sides gave the structures before and after it. Those could stop at 0.05 eV/Å, so either may be a shelf and no true minimum.", "top_above_the_reactants_eV": {"rev-vdW-DF2": 0.8, "r²SCAN+rVV10": 0.81, "optB88-vdW": 0.91, "RPBE": 0.94, "range": "0.14 eV, 16% of their mean size (0.11 eV without RPBE)"}, "reaction_energy_eV": {"rev-vdW-DF2": -0.19, "r²SCAN+rVV10": -0.29, "optB88-vdW": -0.12, "RPBE": -0.05, "range": "0.24 eV, 148% of their mean size (0.17 eV without RPBE)", "signs": "agree"}, "rates": {"about": "By transition-state theory, at kT/h over the highest in free energy of the top and the two sides, with no tunnelling, diffusion or count of equivalent paths. Where two fragments meet, a constant is per site, and is to be multiplied by both coverages. The adsorbate's atoms vibrate harmonically on a rigid slab, with imaginary modes and those under 50 cm⁻¹ raised to that, which understates the entropy of what is loosely bound.", "°C": [200, 300, 400], "forward": {"rev-vdW-DF2_zero_point_change_to_the_top_eV": -0.16, "rev-vdW-DF2_prefactor_over_the_top_at_300_°C_per_s": "5.6e+12", "log10_rate_constant_per_s": {"rev-vdW-DF2": [5.8, 7.1, 8.0], "r²SCAN+rVV10": [5.8, 7.0, 7.9], "optB88-vdW": [4.7, 6.1, 7.2], "RPBE": [4.4, 5.9, 7.0], "range": [1.4, 1.2, 1.0], "range_without_RPBE": [1.1, 1.0, 0.8]}}, "backward": {"rev-vdW-DF2_zero_point_change_to_the_top_eV": -0.03, "rev-vdW-DF2_prefactor_over_the_top_at_300_°C_per_s": "8.2e+12", "log10_rate_constant_per_s": {"rev-vdW-DF2": [2.6, 4.5, 5.8], "r²SCAN+rVV10": [1.5, 3.5, 5.0], "optB88-vdW": [2.2, 4.1, 5.5], "RPBE": [2.6, 4.5, 5.8], "range": [1.1, 1.0, 0.8], "range_without_RPBE": [1.1, 1.0, 0.8]}}}, "in_rev-vdW-DF2": {"apart": {"CCHCH2CC*": "C to 3 Ru (×2); C to 2 Ru; C to 1 Ru", "CCHCHCC*": "C to 3 Ru (×2); C to 2 Ru; C to 1 Ru (×2)", "H*": "H to 3 Ru"}, "along_the_path": {"before": {"eV_against_the_top_on_the_structures_mesh": -0.48, "parting_C3–H4_Å": 1.1, "bonded": "C to 3 Ru (×2); C to 2 Ru; C to 1 Ru"}, "top": {"eV_against_the_top_on_the_structures_mesh": 0.0, "parting_C3–H4_Å": 1.56, "bonded": "C to 3 Ru (×3); C to 1 Ru (×2); H to 1 Ru"}, "after": {"eV_against_the_top_on_the_structures_mesh": -0.65, "parting_C3–H4_Å": 2.68, "bonded": "C to 3 Ru (×3); C to 1 Ru (×2); H to 3 Ru"}}, "at_the_top": {"bonds_to_the_slab_Å": {"C1–Ru(s)": [1.99, 2.18, 2.19], "C2–Ru(s)": [2.14, 2.18, 2.48], "C3–Ru(s)": [2.36], "H4–Ru(s)": [1.68], "C6–Ru(s)": [2.32], "C8–Ru(s)": [1.99, 2.04, 2.06]}, "own_bonds_Å": {"C1–C2": 1.36, "C2–C3": 1.47, "C3–H5": 1.1, "C3–C6": 1.5, "C6–H7": 1.09, "C6–C8": 1.42}, "bader_charge_e": -1.19, "bader_charges_e": {"C1": -0.37, "C2": -0.34, "C3": -0.01, "H4": -0.04, "H5": 0.07, "C6": -0.07, "H7": 0.07, "C8": -0.49}, "work_function_eV": {"clean": 5.3, "with_it": 4.77}, "d_band_centre_of_the_bonded_atoms_when_clean_eV": -1.46, "largest_move_of_a_slab_atom_Å": 0.15, "wavenumbers_cm-1": "888i 208 238 278 303 367 392 458 484 505 553 570 679 772 858 950 1038 1142 1203 1308 1473 1822 2991 3049", "structure_Å": "C1 0.00 0.00 1.48; C2 -1.21 -0.60 1.65; C3 -2.53 -0.72 2.28; H4 -3.32 -1.94 1.73; H5 -2.57 -1.26 3.24; C6 -3.32 0.54 2.18; H7 -4.06 0.77 2.96; C8 -2.82 1.52 1.28; Ru(s) -0.14 -1.65 0.06; Ru(s) -1.44 0.74 0.00; Ru(s) 1.24 0.72 0.10; Ru(s) -2.87 -1.64 0.14; Ru(s) -4.24 0.67 0.05; Ru(s) -2.85 3.13 0.10"}}, "run_times": ["a search for a fragment's poses with the learned potential PET-MAD (72 atoms): 471 s on 16 vCPUs (AMD EPYC).", "a search for a step's saddles with the learned potential PET-MAD (72 atoms): 985 s on 16 vCPUs (Intel Xeon).", "rev-vdW-DF2 search for a saddle and its ends in our DFT code, with the learned potential PET-MAD choosing the steps (72 atoms): 617 s on 16 vCPUs (AMD EPYC).", "rev-vdW-DF2 relaxation of a slab in our DFT code (64 atoms): 29 s on 16 vCPUs (AMD EPYC).", "rev-vdW-DF2 single point on a slab in our DFT code, with a search for lower electronic states, 3 runs (64 to 72 atoms): 16 to 560 s each on 16 vCPUs (AMD EPYC, Intel Xeon).", "r²SCAN+rVV10 single point on a slab in our DFT code, with a search for lower electronic states, 2 runs (64 to 72 atoms): 110 to 130 s each on 16 vCPUs (AMD EPYC).", "optB88-vdW single point on a slab in our DFT code, with a search for lower electronic states, 2 runs (64 to 72 atoms): 32 to 53 s each on 16 vCPUs (AMD EPYC).", "RPBE single point on a slab in our DFT code, with a search for lower electronic states, 2 runs (64 to 72 atoms): 24 to 54 s each on 16 vCPUs (AMD EPYC, Intel Xeon).", "searches for saddles and their ends with a learned potential, and not DFT (72 atoms): 22 s on one shared H100.", "rev-vdW-DF2 force constants of an adsorbate by finite differences in our DFT code, 2 runs (72 atoms): 291 to 609 s each on 16 vCPUs (AMD EPYC)."]}